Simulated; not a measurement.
{"formula": "SnNbO4", "space_group": "Cm", "property": "Mössbauer parameters", "of": {"nucleus": "119Sn"}, "method": {"name": "r²SCAN", "program": "dft", "known_error": "In our tests its isomer shifts missed 27 measured ones by 0.12 mm/s on average, and its splittings were typically a quarter off, and too large for tin(II)."}, "notes": ["The parameters are for atoms at rest. Velocities are for the γ ray of 23.87 keV. The splitting has the sign of eQVzz, for the excited level's tabulated quadrupole moment Q of −132 mb (Stone, IAEA, INDC(NDS)-0833, 2021). A site's number counts its element's sites in the structure's order.", "The isomer shift is against CaSnO₃ or SnO₂, from the density at the nucleus by a straight line that is fitted to the measured shifts of 27 sites. How well it ranks similar crystals hasn't been tested.", "Spin–orbit coupling is left out, which can move the gradients at and beside Sn. In our tests it moved some heavy elements' by next to nothing, and Bi's in Bi₂Se₃ by over half.", "Where the asymmetry is near 1, the signs and Vzz's axis say little.", "The remaining notes are on the crystal's structure and ground state.", "The gap in r²SCAN is typically 20 to 30% too narrow, by our tests."], "structure": {"cell": {"a": 13.219, "b": 3.832, "c": 6.277, "beta": 92.77}, "sites": [["Sn", "2a", 0, 0, 0], ["Sn", "2a", 0.4258, 0, 0.5137], ["Nb", "2a", 0.1408, 0, 0.5001], ["Nb", "2a", 0.2807, 0, 0.9718], ["O", "2a", 0.1363, 0, 0.8231], ["O", "2a", 0.1887, 0, 0.2219], ["O", "2a", 0.2797, 0, 0.6095], ["O", "2a", 0.3797, 0, 0.2095], ["O", "2a", 0.4414, 0, 0.8373], ["O", "2a", 0.5977, 0, 0.4812], ["O", "2a", 0.7957, 0, 0.9326], ["O", "2a", 0.9764, 0, 0.5171]], "relaxed_in": "r²SCAN", "starting_structure": "a calculated one from the Alexandria database"}, "values": {"sites": {"Sn1": {"isomer_shift_mm_per_s": 3.76, "quadrupole_splitting_mm_per_s": 0.99, "Vzz_1e21_V_per_m2": -11.6, "asymmetry": 0.41, "Vzz_axis": "at 32° to its shortest bond (to O)"}, "Sn2": {"isomer_shift_mm_per_s": 0.15, "quadrupole_splitting_mm_per_s": 1.14, "Vzz_1e21_V_per_m2": 11.9, "asymmetry": 0.99}}, "mean_isomer_shift_mm_per_s": 1.95}, "ground_state": {"method": "r²SCAN", "program": "dft", "energy_above_hull_meV_per_atom": 103, "magnetic_order": "none"}, "notes_on_the_results": {"notes": ["At Sn2 the asymmetry is so near 1 that the quadrupole splitting and Vzz have no sign.", "By Löwdin's projections, Sn1's valence shell holds 1.77 s and 1.25 p electrons, of which the p orbital along the axis of Vzz holds 0.49 electrons, and the two across it 0.38 each on average; Sn2's valence shell holds 0.82 s and 1.44 p electrons, of which the p orbital along the axis of Vzz holds 0.46 electrons, and the two across it 0.49 each on average. These counts move charge from anions to cations, so they compare only between sites with like neighbours, and to about 0.03 electron. In our tests an imbalance of under 0.2 electron followed the gradient poorly. In a few test crystals an s electron was worth about +3.6 mm/s of shift, and a p electron −0.4."]}, "run_times": {"this_property": ["r²SCAN single point with electric field gradients (12 atoms, 240 k-points): 21 s on 4 vCPUs (AMD EPYC).", "r²SCAN single point (12 atoms, 240 k-points): 30 s on 4 vCPUs (AMD EPYC).", "Together these used 3.4 vCPU-minutes."]}}